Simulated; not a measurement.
{"formula": "SrLaCoO4", "space_group": "I4mm", "property": "surface energy and band edges", "of": {"face": "(1 1 2)", "terminations": ["La, with O at 0.09 Å beneath it as cut", "Co, with Sr at 0.67 Å beneath it as cut"]}, "method": {"name": "r²SCAN+U (U = 2.3 eV on Co) on a slab", "program": "dft"}, "notes": ["The slab's two sides differ, so its energy and stress are their means, and any pair of numbers is in the order of the terminations.", "With a U, the d or f electrons at a face may have several states, and no other was sought.", "The slab is bare and stoichiometric. A learned potential (PET-OMat) chose its cut.", "The remaining notes are on the crystal's structure and ground state.", "In a compound of low-spin Fe, Co or Ni without moments, the gap in r²SCAN+U can be too wide as well as too narrow."], "caution": "Some of these results are doubtful; see the notes after them.", "values": {"mean_surface_energy_J_per_m2": null, "ionisation_energy_eV": null, "electron_affinity_eV": null}, "structure": {"cell": {"a": 3.801, "c": 12.308}, "sites": [["Sr", "2a", 0, 0, 0], ["La", "2a", 0, 0, 0.2797], ["Co", "2a", 0, 0, 0.6352], ["O", "2a", 0, 0, 0.4755], ["O", "2a", 0, 0, 0.7988], ["O", "4b", 0, 0.5, 0.1455]], "relaxed_in": "r²SCAN+U (U = 2.3 eV on Co)", "starting_structure": "a calculated one from the Materials Project", "slab": {"atoms": 56, "thickness_A": 19.7, "surface_cell": {"a": 5.38, "b": 6.72, "gamma": 90.0}}}, "ground_state": {"method": "r²SCAN+U", "program": "dft", "energy_above_hull_meV_per_atom": 6, "magnetic_order": "none"}, "notes_on_the_results": {"notes": ["As cut, the slab has an electric field inside, from a polar cut or from charge that passes between its sides, and it wasn't relaxed. Another termination of this face needn't have one. Such a field tilts a slab's levels, and makes its energy depend on its thickness. So its figures are unreliable, and none is given as a value.", "The cut breaks 11.1 La–O (2.52 to 2.70 Å), 11.1 Sr–O (2.61 to 2.70 Å) and 8.3 Co–O (1.90 to 2.01 Å) bonds per nm², for the two new faces together.", "The remaining notes are on the crystal's structure and ground state.", "The crystal lies 6 meV per atom above another structure of this formula, one from our own calculations in space group C2/m."], "on_the_method": {"known_error": "None applies, since it gives no value."}}, "run_times": {"this_property": ["The learned potential PET-OMat, first guess at the structure, which DFT may not use (7 atoms): 12 s on 4 vCPUs (AMD EPYC).", "The learned potential PET-OMat, screening and relaxations of candidate slabs, 5 runs (at most 128 atoms): from 45 s (1 face) to 5.8 min (13 faces) on 16 vCPUs (AMD EPYC), summing to 11 min.", "r²SCAN+U single point, 16 runs: from 14 s (7 atoms, 144 k-points) to 4.3 min (7 atoms, 2,673 k-points) on 4 vCPUs (Intel Xeon), summing to 22 min.", "r²SCAN+U single point, 22 runs: from 23 s (42 atoms, 18 k-points, cell with vacuum) to 12 min (112 atoms, 54 k-points, cell with vacuum) on 16 vCPUs, summing to 64 min.", "r²SCAN+U relaxation in a fixed cell, 8 runs (cell with vacuum): from 22 s (42 atoms, 9 k-points, 5 steps) to 9.0 min (112 atoms, 12 k-points, 8 steps) on 16 vCPUs, summing to 30 min.", "r²SCAN+U single point with band energies, 3 runs (cell with vacuum): from 56 s (42 atoms, 12 k-points, bands at 29 k-points) to 27 min (112 atoms, 54 k-points, bands at 17 k-points) on 16 vCPUs, summing to 33 min.", "r²SCAN+U single point with band energies, 2 runs (7 atoms, bands at 1 k-point): 8 s (72 k-points) and 9 s (147 k-points) on 4 vCPUs (Intel Xeon).", "HSE06 single point with band energies (7 atoms, 147 k-points, bands at 4 k-points): 15 s on 16 vCPUs (Intel Xeon).", "HSE06 single point, 3 runs (cell with vacuum): from 67 s (28 atoms, 6 k-points) to 6.8 min (70 atoms, 6 k-points) on 16 vCPUs (Intel Xeon), summing to 14 min.", "Together these used 42 vCPU-hours.", "These runs were for 8 cuts of its faces together."]}}